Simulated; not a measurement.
{"formula": "Rb2Li2SiO4", "space_group": "P-1", "property": "point defect", "of": {"defect": "O vacancy", "site": ["O", "2i", 0.2298, 0.2057, 0.9023]}, "method": {"name": "HSE06 supercell at one k-point, with the atoms held where r²SCAN left them after a search in PBEsol, and corrected for its size", "program": "VASP 6.6.1, with our DFT code for the band gap and the permittivities, and pydefect 0.10.1 for the correction", "known_error": "Seven anion vacancies' levels were 0.5 eV from measured ones on average."}, "notes": ["Only the nearest neighbours are listed, so longer bonds may be left out.", "The remaining notes are on the crystal's structure and ground state.", "The gap in r²SCAN is typically 20 to 30% too narrow, by our tests."], "caution": "Some of these results are doubtful; see the notes after them.", "values": {"host_band_gap_eV": 5.73, "stable_charges": [2, 1, 0], "further_charges_may_be_stable": true, "transition_levels": [{"charges": "+2/+1", "above_valence_band_eV": 2.53, "below_conduction_band_eV": 3.2}, {"charges": "+1/0", "above_valence_band_eV": 2.95, "below_conduction_band_eV": 2.78}]}, "structure": {"cell": {"a": 5.458, "b": 5.634, "c": 8.672, "alpha": 83.65, "beta": 74.92, "gamma": 85.94}, "sites": [["Rb", "2i", 0.025, 0.1521, 0.2651], ["Rb", "2i", 0.2911, 0.7256, 0.0205], ["Li", "2i", 0.1971, 0.593, 0.4197], ["Li", "2i", 0.4287, 0.1857, 0.4387], ["Si", "2i", 0.3535, 0.3137, 0.72], ["O", "2i", 0.1398, 0.3581, 0.6128], ["O", "2i", 0.2298, 0.2057, 0.9023], ["O", "2i", 0.4196, 0.8663, 0.3807], ["O", "2i", 0.4994, 0.5598, 0.7191]], "relaxed_in": "r²SCAN", "starting_structure": "a calculated one from the Materials Project"}, "ground_state": {"method": "r²SCAN", "program": "our DFT code", "energy_above_hull_meV_per_atom": 0, "magnetic_order": "none"}, "notes_on_the_results": {"notes": ["Charges from +2 to 0 were calculated, in a supercell of 72 atoms whose images lie 10.3 Å apart. There, at one mean-value k-point, away from Γ, VASP relaxed eight defect structures with PBEsol, and then, with r²SCAN, the best at each charge that the defect held. A relaxation stops, often at its first step in the second functional, once it is predicted to gain under 4 meV more in the first or 8 meV in the second, and that gain is counted. One that runs out of steps may have up to 50 meV left. The size correction (after Kumagai and Oba) uses a static permittivity of 7.0 to 9.9 by axis. Of three sites it is on the one that is lowest at a charge of +2, by 1.23 and 1.27 eV in PBEsol. Its other charges were started only there, and on another site its levels may differ. Of the four sites that O has, only three were calculated.", "VASP then ran HSE06 on three of the defect's structures and on the perfect cell, with the atoms held. Those are the states that were stable in r²SCAN or might become so, and the hybrid hasn't tested any other charge. The valence-band top is the perfect cell's highest level, moved by r²SCAN's step from its k-point to the true top, and the gap of 5.7 eV is HSE06's by our DFT code.", "As the Fermi level rises through the gap, the defect's charge goes from +2 to +1, then 0. (+2/+1) lies 2.53 eV above the valence-band top and 3.20 eV below the conduction-band bottom. (+1/0) lies 2.95 eV above the valence-band top and 2.78 eV below the conduction-band bottom. No negative state was found to be stable in the gap.", "Counting from the valence-band top, the study from r²SCAN's energies, in the same gap, has (+2/+1) at 2.31 eV; (+1/0) at 2.98 eV.", "At a charge of +2, one Si atom nearby moves 1.0 Å away from the site, and then has 4 O at 1.59 to 1.79 Å. At a charge of +1, with one unpaired electron and 80% of the atoms' spin on one Si and three O, its nearest Si (at first 1.62 Å away) moves about 0.15 Å outwards. At a charge of 0, its nearest Si (at first 1.62 Å away) moves about 0.1 Å inwards.", "No run was made at a negative charge, since the search stops where PBEsol shows no level of the defect's own for more electrons, so such a state isn't ruled out.", "HSE06 often makes so wide a gap too narrow, by a few tenths of an eV or, in the widest, by over 2 eV, so levels may lie further from one edge or both than is given, and one just inside the true gap may be missed."]}, "run_times": {"this_property": ["Our DFT code, r²SCAN single point (18 atoms, 36 k-points): 9 s on 4 vCPUs (Intel Xeon).", "Our DFT code, HSE06 single point with band energies (18 atoms, 24 k-points, bands at 1 k-point): 49 s on 16 vCPUs (AMD EPYC).", "Our DFT code, r²SCAN single point with band energies (18 atoms, 84 k-points, bands at 4 k-points): 8 s on 16 vCPUs (Intel Xeon).", "Our DFT code, r²SCAN DFPT Γ-point phonons, permittivity and Born charges with their ground state (18 atoms, 36 k-points, further k-points of its own for the field's response): 1.7 min on 4 vCPUs (Intel Xeon 6975P-C).", "pydefect, finite-size charge corrections, 10 runs: 2 to 4 s each on 4 vCPUs, summing to 22 s.", "Its runs, timed or not, include those on the perfect crystal, and the semilocal search for the defect's structures."]}}